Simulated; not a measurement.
{"formula": "NaLiPo", "space_group": "Pnma", "property": "relaxed structure and formation energy", "method": {"name": "r²SCAN+rVV10", "program": "our DFT code", "known_error": "On compounds with a large volume per atom in our tests, it missed measured formation enthalpies by 0.06 eV per atom and volumes by 1.7% on average."}, "notes": ["A learned potential took the relaxation's first steps, and DFT finished it. No distortion of lower symmetry was looked for, except any that an order of spins or orbitals brings, so the crystal may be unstable against one.", "The values with spin–orbit coupling rest on a further run, with no atom moved. All the others leave it out. In our tests on six compounds, our DFT code and VASP differed by 0.01 eV per atom on average in the coupling's effect on the formation energy.", "The hull is built from a list of measured and predicted phases of these elements, in the same method. Most of those were relaxed by a learned potential and then loosely by DFT, which in a few left the potential's cell as it was.", "Without spin–orbit coupling, which lowers free atoms of Tl, Pb, Bi and Po, the cohesive energy is too high.", "The density takes Po's mass number as 209.", "The formation energy is relative to bcc Na, bcc Li and simple cubic Po.", "Nearly all the compounds of Po from which the hull is built are copies of like elements' compounds, so a missing competing phase is likelier than usual.", "Polonium has no stable isotope, so this crystal is radioactive.", "Without spin–orbit coupling, the gap in r²SCAN+rVV10 of a compound of Pb, Bi or Po can be far wider than the real one, as it is in PbTe and Bi₂Te₃.", "With spin–orbit coupling a gap in r²SCAN+rVV10 is usually too narrow, so it needn't be nearer the real one than the gap without."], "structure": {"cell": {"a": 7.838, "b": 4.685, "c": 8.54}, "sites": [["Na", "4c", 0.0164, 0.25, 0.1855], ["Li", "4c", 0.1418, 0.25, 0.5701], ["Po", "4c", 0.272, 0.25, 0.8909]], "relaxed_in": "r²SCAN+rVV10", "before_relaxation": {"source": "a guess, made by putting other elements into another crystal's structure, with its cell estimated from like compounds, by learned potentials and a fit to DFT's volumes", "space_group": "Pnma", "cell": {"a": 7.913, "b": 4.753, "c": 8.582}, "sites": [["Na", "4c", 0.0151, 0.25, 0.1896], ["Li", "4c", 0.1458, 0.25, 0.5741], ["Po", "4c", 0.2709, 0.25, 0.8958]]}}, "values": {"formation_energy_eV_per_atom": -0.99, "energy_above_hull_meV_per_atom": 0, "cohesive_energy_eV_per_atom": 2.72, "band_gap_eV": 1.9, "gap_is_direct": true, "least_direct_gap_eV": 1.9, "density_g_per_cm3": 5.06, "volume_Å3_per_atom": 26.13, "magnetic_order": "none", "formation_energy_with_spin_orbit_eV_per_atom": -0.915, "band_gap_with_spin_orbit_eV": 1.23, "least_direct_gap_with_spin_orbit_eV": 1.23, "dimensions_of_bonding": 3, "is_polar": false, "nearest_neighbours_Å": {"Li–Po": 2.88, "Na–Po": 3.22}, "neighbours": {"Na": "5 Po (1 at 3.22, 2 at 3.32 and 2 at 3.36 Å), 6 Li at 3.37 to 3.69 Å and 2 Na at 3.95 Å", "Li": "4 Po (2 at 2.88 and 2 at 2.92 Å), 6 Na at 3.37 to 3.69 Å and 2 Li at 3.44 Å", "Po": "4 Li (2 at 2.88 and 2 at 2.92 Å) and 5 Na (1 at 3.22, 2 at 3.32 and 2 at 3.36 Å)"}, "lowest_mixture_of_other_formulas": [{"formula": "Li2Po", "space_group": "Fm-3m", "share_of_atoms": 0.5, "formation_energy_eV_per_atom": -0.981, "structure_is_by_analogy": true}, {"formula": "Na2Po", "space_group": "Fm-3m", "share_of_atoms": 0.5, "formation_energy_eV_per_atom": -0.943, "structure_is_by_analogy": true}], "energy_above_that_mixture_meV_per_atom": -28}, "notes_on_the_results": {"notes": ["Another structure of this formula, one built by analogy with a form of KLiTe, in space group P4/nmm, lies 4 meV per atom above the crystal, which counts as a tie, and its volume is about 2% larger.", "The relaxed crystal is itself among the listed phases, one built by analogy with a form of NaLiTe.", "No moments survive from a start with parallel spins.", "The band gap is direct, at Γ."]}, "run_times": {"relaxation_and_ground_state": ["The learned potential PET-MAD, first guess at the structure, which DFT may not use (12 atoms): 11 s on 4 vCPUs (AMD EPYC).", "Our DFT code, r²SCAN+rVV10 single point, 3 runs (12 atoms): from 20 s (24 k-points) to 45 s (45 k-points, spin-polarised) on 4 vCPUs (Intel Xeon), summing to 97 s.", "Our DFT code, r²SCAN+rVV10 relaxation (12 atoms, 45 k-points, 8 steps): 46 s on 16 vCPUs (Intel Xeon).", "Our DFT code, r²SCAN+rVV10 single point with band energies (12 atoms, 45 k-points, bands at 67 k-points): 14 s on 16 vCPUs (Intel Xeon).", "Our DFT code, r²SCAN+rVV10 single point with band energies, 2 runs (12 atoms, 45 k-points): 26 s (bands at 4 k-points) and 28 s (bands at 7 k-points) on 4 vCPUs (Intel Xeon).", "Our DFT code, r²SCAN+rVV10+SOC single point with band energies, 2 runs (12 atoms, 24 k-points): 25 s (bands at 11 k-points) and 4.6 min (with a search for the band edges over many further k-points) on 16 vCPUs.", "Together these used 1.8 vCPU-hours."]}}